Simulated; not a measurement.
{"series": "O as an interstitial at the grain boundaries of NiAl (CsCl type)", "what_changes": "the boundary", "about": "These values are gathered from the members' own records, and the series may have further members that aren't given here. A pair of members is compared in the methods that have both. The methods disagree on it if two put it in opposite orders, each by more than any stated margin, and it's otherwise too close to tell if one is within that margin. Signs are counted likewise. A percentage is null where the mean size is within the margin. Agreement between methods doesn't show that they're right.", "quantities": [{"quantity": "segregation energy, in eV: the guest's lowest form at the boundary less its lowest in the bulk, so negative where it's bound", "methods_and_checks": ["r²SCAN relaxations, from a learned potential's search, with the other methods as single points on those structures, scaled to their own lattices. They're at 0 K, with one guest in a small periodic cell. A guest is kept to its named sort of site, in the bulk too, though it may prefer another. In our tests on 6 cases in conducting compounds, twice the area moved the lowest segregation energy by 0.03 eV on average (3% of the mean size, and at most 0.05 eV), and the change in the work of separation by 0.02 eV on average (2% of the mean size, and at most 0.03 eV). Harder searches on other potentials found a form over 0.05 eV lower, in the bulk or at the boundary, in 1 of 20 random cases, and on the faces in 1 of 20. The wider cells were of NiAl, RuAl and TiN, the searches were in those, ZrN and TaN, and neither had a silicide or an antisite. An added guest in a conducting compound has many forms. Too few measurements could be compared to pass or fail our segregation energies in conducting compounds. Against the only one, a loosely measured free energy in NiAl, r²SCAN bound the guest too strongly, by 438% of the measured size."], "members": [{"member": "Σ3 (112)[1-10] symmetric tilt boundary", "r²SCAN": -1.07, "PBEsol": -0.95, "RPBE": -0.97}, {"member": "Σ3 (111)[1-10] symmetric tilt boundary", "r²SCAN": -1.41, "PBEsol": -1.32, "RPBE": -1.21}, {"member": "Σ7 (321)[-111] symmetric tilt boundary", "r²SCAN": -1.55, "PBEsol": -1.33, "RPBE": -1.34}, {"member": "Σ5 (210)[001] symmetric tilt boundary", "r²SCAN": -2.22, "PBEsol": -2.08, "RPBE": -2.01}, {"member": "Σ9 (221)[1-10] symmetric tilt boundary", "r²SCAN": -2.0, "PBEsol": -1.84, "RPBE": -1.77}, {"member": "Σ5 (310)[001] symmetric tilt boundary", "r²SCAN": -2.1, "PBEsol": -1.88, "RPBE": -1.91}], "agreement": {"margin": 0.05, "all methods": {"on_each_member's_sign": {"agree": 6, "disagree": 0}, "on_each_pair's_order": {"agree": 13, "disagree": 0, "too_close_to_tell": 2}}, "PBEsol against r²SCAN": {"on_each_member's_sign": {"agree": 6, "disagree": 0}, "on_each_pair's_order": {"agree": 13, "disagree": 0, "too_close_to_tell": 2}, "mean_difference": 0.158, "mean_absolute_difference_as_percent_of_the_mean_size": 9.2, "mean_absolute_difference_in_changes_between_members_as_percent_of_their_mean_size": 11.7}, "RPBE against r²SCAN": {"on_each_member's_sign": {"agree": 6, "disagree": 0}, "on_each_pair's_order": {"agree": 15, "disagree": 0}, "mean_difference": 0.19, "mean_absolute_difference_as_percent_of_the_mean_size": 11.0, "mean_absolute_difference_in_changes_between_members_as_percent_of_their_mean_size": 8.7}}}, {"quantity": "change in the ideal work of separation, in eV for each guest, when the boundary is parted into two free faces, with the guest in its lowest form on or just under either face", "methods_and_checks": ["r²SCAN relaxations, from a learned potential's search, with the other methods as single points on those structures, scaled to their own lattices. They're at 0 K, with one guest in a small periodic cell. A guest is kept to its named sort of site, in the bulk too, though it may prefer another. In our tests on 6 cases in conducting compounds, twice the area moved the lowest segregation energy by 0.03 eV on average (3% of the mean size, and at most 0.05 eV), and the change in the work of separation by 0.02 eV on average (2% of the mean size, and at most 0.03 eV). Harder searches on other potentials found a form over 0.05 eV lower, in the bulk or at the boundary, in 1 of 20 random cases, and on the faces in 1 of 20. The wider cells were of NiAl, RuAl and TiN, the searches were in those, ZrN and TaN, and neither had a silicide or an antisite. An added guest in a conducting compound has many forms. Too few measurements could be compared to pass or fail our changes to cohesion in conducting compounds. r²SCAN had the right sign for 0 of 2 guests that mechanical tests find to strengthen NiAl's boundaries, or for 2 of 2 with the guest left where the cut finds it. No other compound was checked."], "members": [{"member": "Σ3 (112)[1-10] symmetric tilt boundary", "r²SCAN": -1.95, "PBEsol": -1.93, "RPBE": -1.84}, {"member": "Σ3 (111)[1-10] symmetric tilt boundary", "note": "So its faces are metastable, and the value of a guest that disturbs them is unsure by up to about 0.7 eV.", "r²SCAN": -1.23, "PBEsol": -1.1, "RPBE": -1.53}, {"member": "Σ7 (321)[-111] symmetric tilt boundary", "r²SCAN": -1.45, "PBEsol": -1.51, "RPBE": -1.47}, {"member": "Σ5 (210)[001] symmetric tilt boundary", "note": "In r²SCAN, on the faces, the cell without the guest is magnetic, which may be an artefact.", "r²SCAN": -1.25, "RPBE": -1.36}, {"member": "Σ9 (221)[1-10] symmetric tilt boundary"}, {"member": "Σ5 (310)[001] symmetric tilt boundary", "note": "In r²SCAN, on the faces, the cell without the guest is magnetic, which may be an artefact.", "r²SCAN": -1.51, "PBEsol": -1.6, "RPBE": -1.39}]}]}